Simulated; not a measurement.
{"property": "core-level binding energies and their shifts (XPS)", "surface": "hydroxylated monoclinic ZrO₂(-111), with 4.5 bridging OH per nm²", "species": "N2O (nitrous oxide), adsorbed whole. Its O is bonded to 1 Zr of the surface.", "structure_from": "r²SCAN+rVV10 in our DFT code relaxed it, after a search with a learned potential. It's the lowest structure found in which the adsorbate stays whole, and its reactions, which may lead lower, weren't searched for. In that functional it lies at -0.48 eV from the clean slab and the free adsorbate.", "series": ["Core levels after adsorption of oxidants on hydroxylated monoclinic ZrO₂(-111), with 4.5 bridging OH per nm², changing the oxidant", "Core levels after adsorption of N2O on hydroxylated crystalline oxides, changing the oxide", "Core levels after adsorption of N2O on monoclinic ZrO₂(-111), changing how the surface is ended"], "slab": "The slab was cut from the bulk crystal, with 3 trilayers, of which the lowest is held. Water was split on it, at places that were sought with the learned potential PET-MAD and ranked in r²SCAN+rVV10. Its back has the same ending, which is held too. Here its cell has 12 H, 79 O, 36 Zr and 2 N in all, on 1.33 nm², which makes 0.75 of the added species per nm². Every OH bridges two Zr, whereas half of those on the like face of HfO₂ are terminal, so the two differ in their sites as well as their cation.", "definition": "A binding energy is the energy that takes one electron out of that atom's core shell, with the other electrons relaxed and the nuclei held, as in the main line of an X-ray photoelectron spectrum (XPS). It counts from the clean face's vacuum level, with the substrate's own lines held where they are on the clean face, as spectra are aligned in practice. A measured spectrum counts from the sample's Fermi level, and so lies several eV lower, so it's the distances between the lines here, the substrate's included, that compare with one. A shift is this line less the other, so that a positive one is a higher binding energy. Its initial-state part is the change in the depth of the shell's Kohn–Sham level without a hole, and its final-state part is the rest, which is negative where the hole is better screened. Satellites, multiplets and vibrations are left out.", "method": "Plane-wave PAW DFT in VASP 6.6.1, in r²SCAN, HSE06 and PBEsol, all on that one structure, with a cutoff of 450 eV, real-space projectors, Gaussian smearing of 0.05 eV, the Γ point, and the Coulomb kernel cut off across the vacuum. The PAW files are H, O, Zr_sv and N_GW. Each energy is the difference of two self-consistent total energies, with and without the hole (ΔSCF). The hole is spherical and has no spin, and the rest of the core is frozen. The runs have no spin. The electron leaves the slab. Our own classical correction turns the thin slab, with a hole in every cell, into a thick solid with one hole. It treats the hole as a charge in a layered dielectric (after Komsa and Pasquarello, Phys. Rev. Lett. 110, 095505, 2013), whose permittivity is the slab's own answer to a field in r²SCAN. With a hole the bands' fillings are held, with few or no empty bands, so VASP's warnings of too few bands and of their order are expected. The energy is minimised until a step gains under 3 meV, or for at most 16 steps (twice, if those still gain over 30), in PBEsol from the ground state's orbitals, and then in each other functional from the last one's. That aims at the state which grows out of the ground state, though where the hole pulls an empty level down, electrons can drift into it. Charges are Bader's, from critic2, and count the hole's own. They're only a rough guide to a shift, since a hole makes its atom's basin swell, and the border between two atoms of one element moves easily. So a species' gain of Bader electrons overstates what the hole draws from the slab, most of all where its atom is bonded to the surface. A bond here is a distance within about 0.4 Å of the sum of two covalent radii.", "scale": "The calculation gives only differences, so each functional is made to match one measured line of each element, which no shift depends on: O 1s at 539.9 eV in H2O gas (as given by Ozaki et al., 2016); N 1s at 405.52 eV in NH3 gas (as given by Jana and Herbert, 2023); Zr 3d5/2 at 178.8 eV from the Fermi level in zirconium (as given by the X-Ray Data Booklet), with HSE06 made to match r²SCAN on ZrCl4 gas instead. ", "known_errors": "Our lab check was on OH, water and small molecules on oxides, half of them on TiO₂. r²SCAN missed 14 measured shifts between two lines of one element in one sample by 0.30 eV on average, or 11% of their mean size (HSE06 by 0.31 eV and PBEsol by 0.29 eV), and by 1.1 at most, and had the right sign in 14 of the 14 of 0.2 eV or more. It missed 4 distances between lines of unlike elements by 0.34 eV on average, or 0.16% (HSE06 by 0.26 eV and PBEsol by 0.53 eV), and by 0.5 at most. That met our own marks. It had no case like this one, with such a species on this sort of substrate, so these values' errors may be larger. A transition metal's own line in a compound is less sure: r²SCAN missed 6 measured shifts of Ti, Cr, Fe and Co between gases by 0.45 eV on average, or 18% (HSE06 by 0.30 eV). The scale of Zr is set in a metallic crystal, and carries over to other materials less well. On such scales r²SCAN's binding energies of gases were off from measurements by -0.1 to +0.1 eV for Sn, -1.2 to -0.3 eV for Ti, -1.1 to -0.3 eV for Cr, +0.3 to +0.4 eV for Fe and +0.2 to +0.9 eV for Co (at most 0.3%), and no other element was tested. A distance between such a line and another element's has that error too, and shifts between like compounds should be surer. On the molecules by which we chose the PAW files, r²SCAN's shifts differed on average from those of all-electron PySCF, whose whole core relaxes, by 0.03 eV for O (2%; 8 molecules; 0.05 eV in the final-state part alone), 0.04 eV for N (1%; 8 molecules; 0.02 eV in the final-state part alone) and 0.05 eV for Zr (2%; 4 molecules; 0.05 eV in the final-state part alone). In tests on a few insulators and semiconductors, a line moved by 0.03 eV on average and 0.16 at most with the holes twice as far apart, at the same coverage (21 holes, in PBEsol); by 0.03 eV on average and 0.10 at most with a thicker slab (9 holes, in PBEsol); by 0.01 eV on average and 0.08 at most with a finer k-mesh (15 holes, in PBEsol); by 0.03 eV on average and 0.13 at most with a cutoff of 600 eV and exact projectors (9 holes, in r²SCAN). Between our thin slabs of one compound, the distance of the substrate's own lines from each other varies by up to about 0.4 eV (0.7 in SrTiO₃). No shift of a surface species from a free molecule was checked against measurements, and such a one also has the error of the face's vacuum level. The lines are for this coverage, and include the field of the species in the other cells. In three PBEsol tests outside metals, a quarter of the coverage moved a line by 0.14 to 0.37 eV, or 14 to 27% of the species' change to the vacuum level. A line also depends on its structure: bonds 0.02 Å shorter moved one molecule's Hf 4f by 0.22 eV.", "substrate": {"about": "Its own lines are of a hole on one atom near the clean slab's middle, which is only 5 Å under its outermost atoms, moved by their initial-state shifts to the mean of that element's atoms there.", "binding_energy_eV": {"Zr 3d5/2": {"r²SCAN": 186.1, "HSE06": 186.12, "PBEsol": 185.78}, "O 1s": {"r²SCAN": 534.66, "HSE06": 534.63, "PBEsol": 534.83}}, "standard_deviation_of_those_atoms'_levels_in_r²SCAN_eV": {"Zr": 0.05, "O": 0.22}, "electronic_permittivity_in_the_slab's_middle_in_r²SCAN": 4.9, "change_of_the_vacuum_level_from_the_clean_face's_in_r²SCAN_eV": -0.13}, "lines": [{"line": "O 1s", "atom": "O1", "which_is": "O in N2O, bonded to N, and to Zr of the surface", "atoms_like_it_with_itself": 1, "bond_lengths_ang": {"N": [1.19], "surface Zr": [2.6]}, "height_over_the_clean_face's_outermost_heavy_atom_ang": 0.9, "doubt": "Its energy was slow to settle, probably as electrons drifted into a level that the hole pulls down. So every functional's value may include some or all of that transfer, and a measured line may be split, or lie higher. ", "binding_energy_eV": {"r²SCAN": 540.52, "HSE06": 540.51, "PBEsol": 540.41}, "shifts": [{"from": "the substrate's own line", "eV": {"r²SCAN": 5.86, "HSE06": 5.88, "PBEsol": 5.58}, "initial-state_part_in_r²SCAN_eV": 4.0, "final-state_part_in_r²SCAN_eV": 1.86}, {"from": "free N2O's O bonded to N", "eV": {"r²SCAN": -1.28, "HSE06": -1.17, "PBEsol": -1.41}, "initial-state_part_in_r²SCAN_eV": 0.47, "final-state_part_in_r²SCAN_eV": -1.75}], "in_r²SCAN": {"bader_charge_without_and_with_the_hole_e": [-0.42, -0.26], "species'_gain_of_bader_electrons_with_the_hole": 0.2, "correction_for_the_hole's_images_already_included_eV": 2.6}}, {"line": "N 1s", "atom": "N2", "which_is": "N in N2O, bonded to N and O", "atoms_like_it_with_itself": 1, "bond_lengths_ang": {"N": [1.12], "O": [1.19]}, "height_over_the_clean_face's_outermost_heavy_atom_ang": 1.5, "binding_energy_eV": {"r²SCAN": null, "HSE06": null, "PBEsol": null}}, {"line": "N 1s", "atom": "N3", "which_is": "N in N2O, bonded to N", "atoms_like_it_with_itself": 1, "bond_lengths_ang": {"N": [1.12]}, "height_over_the_clean_face's_outermost_heavy_atom_ang": 2.1, "doubt": "Its energy was slow to settle, probably as electrons drifted into a level that the hole pulls down. So every functional's value may include some or all of that transfer, and a measured line may be split, or lie higher. ", "binding_energy_eV": {"r²SCAN": 406.85, "HSE06": 407.33, "PBEsol": 406.77}, "shifts": [{"from": "free N2O's N bonded to N", "eV": {"r²SCAN": -1.67, "HSE06": -1.4, "PBEsol": -1.7}, "initial-state_part_in_r²SCAN_eV": 0.49, "final-state_part_in_r²SCAN_eV": -2.16}], "in_r²SCAN": {"bader_charge_without_and_with_the_hole_e": [0.47, -0.23], "species'_gain_of_bader_electrons_with_the_hole": 0.38, "correction_for_the_hole's_images_already_included_eV": 2.48}}, {"line": "Zr 3d5/2", "atom": "Zr4", "which_is": "surface Zr bonded to 6 O, and to O of the species", "atoms_like_it_with_itself": 1, "bond_lengths_ang": {"O": [2.0, 2.05, 2.09, 2.1, 2.22, 2.32], "species O": [2.6]}, "height_over_the_clean_face's_outermost_heavy_atom_ang": -1.6, "binding_energy_eV": {"r²SCAN": 185.92, "HSE06": 185.93, "PBEsol": 185.63}, "shifts": [{"from": "the substrate's own line", "eV": {"r²SCAN": -0.18, "HSE06": -0.19, "PBEsol": -0.15}, "initial-state_part_in_r²SCAN_eV": -0.3, "final-state_part_in_r²SCAN_eV": 0.12}], "in_r²SCAN": {"bader_charge_without_and_with_the_hole_e": [2.63, 2.69], "correction_for_the_hole's_images_already_included_eV": 2.18}}], "agreement_of_the_functionals": {"shifts_whose_sign_they_agree_on": 4, "shifts_whose_sign_they_disagree_on": 0, "their_mean_span": "0.22 eV, or 10% of the shifts' mean size"}, "clean_face's_top_atoms'_binding_energies_in_r²SCAN_eV": ["O bonded to H and 2 Zr, 0.0 Å deep: 535.68", "O bonded to H and 2 Zr, 0.3 Å deep: 536.22", "Zr bonded to 7 O, 1.2 Å deep: 186.55", "O bonded to 3 Zr, 1.2 Å deep: 534.07", "Zr bonded to 6 O, 1.7 Å deep: 185.88", "O bonded to 4 Zr, 2.6 Å deep: 534.58", "Zr bonded to 7 O, 2.0 Å deep: 186.24", "O bonded to 3 Zr, 1.8 Å deep: 534.34", "O bonded to 3 Zr, 2.8 Å deep: 534.17"], "structure": {"about": "In Å, with z along the outward normal. The atoms with lines are numbered, and the rest of the species and the slab's nearest atoms follow.", "cell_ang": [[11.97, 0.0, 0.0], [-4.981, 11.115, 0.0], [0.0, 0.0, 23.0]], "atoms": ["O1 0.00 0.00 0.00", "N2 -0.12 1.02 0.60", "N3 -0.23 1.96 1.19", "Zr4 -0.48 -0.25 -2.54", "O -0.54 -0.63 -4.50", "O -0.89 1.73 -2.17", "O 1.51 0.37 -2.72", "O -1.76 -1.76 -1.84", "O 0.77 -2.03 -2.11", "O -2.63 0.24 -3.25", "O 1.63 2.74 -1.19", "O -2.09 3.33 -0.93", "H 3.11 0.38 -0.54", "H 2.14 3.37 -0.67", "Zr 2.68 -1.43 -2.64", "Zr -2.30 0.35 -5.36", "Zr -3.55 -1.74 -2.93", "Zr -0.78 -3.68 -2.17", "Zr -2.97 2.28 -2.63", "H -2.54 4.08 -0.52"]}, "run_times": ["the ground state of a slab in VASP, in PBEsol and then r²SCAN and then HSE06, with its answer to a field (129 atoms): 2,987 s on 16 vCPUs (Intel Xeon).", "a core hole of a slab in VASP, in PBEsol and then r²SCAN and then HSE06, 4 runs (129 atoms): 1,960 to 3,097 s each on 16 vCPUs (AMD EPYC, Intel Xeon)."]}